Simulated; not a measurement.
{"formula": "Li6MnFe(CO3)2(PO4)2", "space_group": "Pm", "property": "band gap", "method": {"name": "HSE06, without phonons or spin–orbit coupling", "program": "dft", "known_error": "In our tests on 44 magnetic insulators of 3d metals, HSE06 missed the measured gap, mostly an edge of absorption, by 0.7 eV on average, and was usually too wide."}, "notes": ["Whether the gap is direct is judged in the zone of the magnetic cell, which is twice as large as the crystal's primitive cell and folds its bands.", "Excitations within a partly filled d shell can absorb light far below this gap.", "The remaining notes are on the crystal's structure and ground state.", "r²SCAN+U can choose the wrong magnetic order, or give one to a crystal that really has none."], "structure": {"cell": {"a": 4.949, "b": 6.4, "c": 8.529, "beta": 96.95}, "sites": [["Li", "1a", 0, 0, 0], ["Li", "1b", 0.3876, 0.5, 0.2062], ["Li", "2c", 0.4664, 0.2354, 0.8325], ["Li", "2c", 0.9229, 0.2702, 0.3712], ["Mn", "1a", 0.4159, 0, 0.4406], ["Fe", "1b", 0.9813, 0.5, 0.7695], ["C", "1a", 0.5346, 0, 0.1388], ["C", "1b", 0.8565, 0.5, 0.0623], ["P", "1a", 0.9286, 0, 0.6958], ["P", "1b", 0.4563, 0.5, 0.509], ["O", "1a", 0.0186, 0, 0.5314], ["O", "1a", 0.2853, 0, 0.1627], ["O", "1a", 0.6048, 0, 0.9982], ["O", "1a", 0.6137, 0, 0.6798], ["O", "1a", 0.7192, 0, 0.2606], ["O", "1b", 0.1066, 0.5, 0.039], ["O", "1b", 0.3603, 0.5, 0.6719], ["O", "1b", 0.6749, 0.5, 0.9389], ["O", "1b", 0.7721, 0.5, 0.5283], ["O", "1b", 0.784, 0.5, 0.2021], ["O", "2c", 0.0405, 0.1881, 0.798], ["O", "2c", 0.345, 0.3139, 0.4049]], "relaxed_in": "r²SCAN+U (U = 1.7 eV on Mn and 2.5 eV on Fe)", "starting_structure": "a calculated one from the Materials Project"}, "values": {"band_gap_eV": 4.33, "gap_type": "direct", "least_direct_gap_eV": 4.33, "sizes_of_the_largest_moments_within_atomic_spheres_μB": {"Mn": 4.16, "Fe": 3.44}}, "ground_state": {"method": "r²SCAN+U", "program": "dft", "energy_above_hull_meV_per_atom": 57, "band_gap_eV": 3.61, "magnetic_order": "antiferromagnetic"}, "run_times": {"this_property": ["HSE06 single point with band energies (52 atoms, 12 k-points, bands at 4 k-points, spin-polarised): 2.8 min on 16 vCPUs (Intel Xeon)."]}}